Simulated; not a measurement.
{"material": "amorphous Zr₄₀La₃₈Ba₁₅Ge₇ oxide", "nominal_atomic_percent": {"Ba": 5.64, "Ge": 2.63, "La": 14.29, "O": 62.41, "Zr": 15.04}, "how_its_cells_were_made": "The learned potential PET-MAD-S 1.6 cooled 6 melts of about 98 atoms (starting temperature 3900 to 4300 K) at 85 to 96 K/ps, with its pressure corrected to DFT's, to 45% of their starting temperature, and then to 300 K in a few ps. VASP, in r²SCAN+rVV10 without spin, then relaxed each glass's atoms and volume at 0 K. Springs kept the hot anions from pairing. So fast a quench leaves more disorder than a real glass has, and the composition may really crystallise or unmix.", "cells": 6, "density": {"method": "The volume that VASP's r²SCAN+rVV10 gave after the learned potential's quench.", "known_error": "It was 4% from the measured density (root mean square) in 45 oxide glasses and dense films.", "g_per_cm3": 5.63}, "thermal_conductivity": {"method": "Calculated by the harmonic theory of Allen and Feldman, in r²SCAN+rVV10 without spin, by our plane-wave PAW DFT code. That relaxed each cell's atoms again at its volume, to 0.003 eV/Å, and found its force constants by perturbation theory, at 500 eV and Γ. They were interpolated to 4×4×4 wavevectors, with the long-ranged forces of the Born charges. A mode's diffusivity sums its couplings to the others by the heat flux, and we gave that sum's delta function a Gaussian's standard deviation of 0.91 to 0.98 meV, which is four spacings of the lower half of the modes. The modes have Bose–Einstein statistics, and the structure is frozen at every temperature. Anharmonicity, the long free paths of sound waves, any electrons' heat and a film's interfaces are left out.", "known_error": "It usually reads low, and it failed its check on films. For about 55 bulk oxide glasses at room temperature, it gave a median 0.8 of the measured value, and 0.65 to 1.1 for eight in ten. About a quarter of those were measured as diffusivities, which we multiplied by our own heat capacities. For 19 oxide and nitride films the median was 0.8 too, but that range was 0.5 to 1.6, and it predicted the changes between one laboratory's films no better than assuming none. In–Zn and In–Ga–Zn oxides read 0.45 to 0.75, and no oxide of Hf or Zr could be checked. Other temperatures are nearly unchecked, and the cold values can be much lower still, as Si₃N₄'s was at 100 K.", "numerical_tests": "In tests on three to fourteen oxide cells each, other k-points, a higher cutoff or HSE06 moved the value at 300 K by under 2%. Twice the atoms moved Al₂O₃'s by 2%, and SiO₂'s by −1 ± 8%. VASP's force constants, with our own sum, agreed within 3% in two cells.", "cautions": ["Some of these results are doubtful; see the notes after them."], "at_300_k_w_per_m_k": 0.69, "its_standard_error_over_the_cells": 0.008, "by_cell_at_300_k_w_per_m_k": {"1": 0.67, "2": 0.675, "3": 0.688, "4": 0.689, "5": 0.729, "6": 0.69}, "thermal_diffusivity_at_300_k_mm2_per_s": 0.323, "by_temperature_w_per_m_k": {"100 K": 0.376, "150 K": 0.503, "200 K": 0.591, "250 K": 0.65, "300 K": 0.69, "400 K": 0.738, "500 K": 0.764, "600 K": 0.779}, "notes_on_the_results": {"cautions": ["In cell 6, the Bragg reflections are near or over our limit for a glass, so there may be some crystalline order."]}}, "minimum_thermal_conductivity": {"method": "Cahill and Pohl's formula, for comparison, with the speeds of sound from Voigt's averages of VASP's r²SCAN+rVV10 elastic constants. For those a learned potential proposed how the ions follow a strain.", "known_error": "For about 75 oxides and nitrides, the value at 300 K was a median 1.0 times the measured one, and 0.7 to 1.6 for eight in ten. Such cells' Young's moduli average about a fifth under the measured ones, so the speeds are probably a tenth low.", "longitudinal_and_transverse_speeds_km_per_s": [4.79, 2.46], "at_300_k_w_per_m_k": 0.79, "at_high_temperature_w_per_m_k": 0.86}, "thermodynamics": {"method": "Our harmonic sums over the same r²SCAN+rVV10 modes of our DFT code, at constant volume.", "known_error": "They weren't checked against measurements. They leave out anharmonicity, expansion, the glass transition and the configurational entropy.", "heat_capacity_j_per_g_k": {"100 K": 0.18, "150 K": 0.257, "200 K": 0.313, "250 K": 0.352, "300 K": 0.379, "400 K": 0.413, "500 K": 0.431, "600 K": 0.442}, "vibrational_entropy_at_300_k_j_per_k_and_mole_of_atoms": 23.5, "zero_point_energy_mev_per_atom": 58.0}, "vibrations": {"method": "Our sums over the same harmonic r²SCAN+rVV10 modes and Allen–Feldman diffusivities of our DFT code, with the cells pooled. A participation ratio is 1 where all atoms share a mode's energy equally.", "known_error": "They weren't checked against measurements. In four cells of various glasses, VASP's wavenumbers agreed within about 5 cm⁻¹ (root mean square). So small a cell describes the lowest band poorly, and overstates a localised mode's participation ratio.", "columns": ["per cent of the modes", "their mean diffusivity in mm²/s", "per cent of the conductivity at 300 K", "their mean participation ratio at Γ", "per cent of the infrared intensity at Γ, by the Born charges of every cell"], "by_wavenumber_per_cm": {"0 to 50": [2.8, 0.681, 7.3, 0.16, 0.2], "50 to 100": [10.6, 0.45, 18.1, 0.23, 1.4], "100 to 150": [11.4, 0.369, 15.6, 0.31, 3.0], "150 to 200": [10.1, 0.306, 11.2, 0.4, 6.9], "200 to 250": [9.5, 0.254, 8.4, 0.39, 7.8], "250 to 300": [8.9, 0.253, 7.5, 0.37, 12.7], "300 to 350": [8.7, 0.285, 7.8, 0.35, 18.0], "350 to 400": [7.5, 0.29, 6.4, 0.34, 15.0], "400 to 450": [7.0, 0.285, 5.4, 0.31, 9.8], "450 to 500": [5.6, 0.299, 4.3, 0.28, 7.8], "500 to 550": [4.5, 0.293, 3.1, 0.26, 5.9], "550 to 600": [3.5, 0.282, 2.1, 0.24, 3.6], "600 to 650": [2.5, 0.3, 1.4, 0.21, 2.3], "650 to 700": [2.8, 0.175, 0.9, 0.18, 2.0], "700 to 750": [2.6, 0.11, 0.4, 0.09, 1.7], "750 to 800": [1.4, 0.059, 0.1, 0.05, 1.2], "800 to 850": [0.5, 0.021, 0.0, 0.02, 0.5], "850 to 900": [0.1, 0.011, 0.0, null, 0.0]}}, "dielectric_response": {"method": "Perturbation theory in r²SCAN+rVV10 by our DFT code, on a shifted 2×2×2 mesh, with the ions' part from the harmonic modes at Γ. One soft mode can dominate that part in a cell, so these are medians over every cell.", "known_error": "These weren't themselves checked against measurements. In 356 oxide cells both constants were a median 2% above those of a method in VASP, whose static constant erred by about 25% against measured oxides. That one was 1.6 to 1.8 times too high for five of nine films with much La or Zr, and only 0.4 to 0.6 of the four highest measured constants, those of Nb₂O₅, SrTa₂O₆, LaLuO₃ and a bismuth borate.", "electronic_dielectric_constant": 4.04, "static_dielectric_constant": 20.2, "mean_born_charges_e": {"Ba": 2.8, "Ge": 3.33, "La": 4.11, "O": -2.48, "Zr": 4.82}}, "run_times": ["r²SCAN+rVV10 relaxation, perturbation theory with a field and Allen–Feldman sums in our DFT code, 6 runs (96 to 101 atoms): 581 to 821 s each on 16 vCPUs (AMD EPYC)."]}